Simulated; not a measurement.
{"property": "binding of a point defect to a dislocation", "host": "Si", "host_structure": "diamond-cubic", "dislocation": "Frank partial of interstitial type", "burgers_vector": "1/3⟨111⟩, 3.14 Å long", "line": "⟨110⟩", "fault_plane": "{111}", "form": "5/7 ring, with every atom fourfold (rings as seen along the line)", "defect": "In in place of Si", "series": ["Substitutes for Si, and its vacancy, at the Frank partial of interstitial type in Si, by defect", "In in place of Si at the dislocations of Si, by dislocation", "Substitutional In at the Frank partial of interstitial type in diamond-cubic elements, by host"], "definition": "The defect's energy in the perfect crystal less that at its best place found at the core, each over the same cell without it, so that a positive value means attraction. The defect is defined by the atoms added and removed, and may take any shape. The main value has the Fermi level at the middle of each method's own gap, and on each side the charge that HSE06 makes stable there, among those found. The cores' own bands keep their filling.", "cell": "A periodic cell of 624 atoms, 15.4 Å long along the line, has two straight dislocations of opposite sign, joined by a ribbon of extrinsic stacking fault. Each lies 19 Å from the nearest other, and the cell was strained to cancel its mean stress, except along the line. One dislocation takes the defect.", "method": "Plane-wave PAW DFT in our DFT code, at 0 K, with no vibrations or spin–orbit coupling. Every run has a cutoff of 330 eV (the middle of its fade, and below the program's default for many elements) and Gaussian smearing of 0.01 eV. r²SCAN relaxed the structures, at its own lattice. The values in HSE06 and a dielectric-dependent r²SCAN hybrid (8.5% exact exchange, which is 1/ε∞ in r²SCAN) are single points on those. Each supercell's energy follows our DFT code's search for lower electronic states, magnetic ones included. The reference is a perfect supercell of 576 atoms with the same length along the line. Forces are under 0.02 eV/Å, at the k-point (¼, ¼, ¼). Charged cells have Kumagai and Oba's correction, with r²SCAN's static permittivity (a mean of 11.7), and the two cells are aligned by the potential at the atoms farthest from the cores. A charge counts only where our own test finds its carriers bound to the defect, and not spread through the cell or along a core. A carrier that only a hybrid's own relaxation would trap is missed.", "search": "At the core the learned potential PET-MAD made 66 relaxations, from unlike sites and from random leaps. At each charge of the main search another learned potential relaxed 46 starts. DFT relaxed 17 structures: the lowest of those and some sites picked for their strain or bonding, and at other charges its own lowest and some with a bond opened. The perfect crystal was searched likewise, with 3 in DFT.", "known_errors": "This kind of calculation missed its small check against measurements. In Si, r²SCAN binds neutral O 44% and neutral B 90% more strongly than measured, and neutral Au 53% more weakly, though measurements average over sites. A weaker check of sites, mostly against images of nitride alloys, passed with 9 of 10: in eight cases in GaN, AlN and diamond (four from one experiment) r²SCAN puts the solute on the observed side of the core, as its size alone would, and in GaN it picks the dislocation that gathers more Al, but not the one that gathers more Mg. Binding energies in other hosts, and the charge levels, are unchecked. In 15 repeats, a cell with 1.8 times the atoms changed r²SCAN's binding by 0.025 eV (3%) on average, and by up to 0.08 eV (20%) for a charged dopant in GaAs. In 5, a longer line changed it by 0.016 eV (1%) on average. In 29 random cases, two searches from different seeds, one twice as wide and neither with exchanges of atoms, gave main values within 0.05 eV in 25. For a vacancy and an interstitial in SiC they differed by 0.6 and 0.7 eV (19 and 66%). In 6 cases the energy at some charge differed by over 0.1 eV, so the other charges and the levels are less sure. On 67 bindings in 14 semiconductors, r²SCAN in VASP differed by 0.024 eV (2%) on average, and at most by 0.18 eV (43%), for Cu in InP. That leaves out five in which VASP ended in another spin state, and those in which it gave no value. In 58 tests of r²SCAN, PBEsol and RPBE on small cells, these settings gave forces within 0.5% of those at 600 eV with the default cores.", "charge": {"at_the_core": -1, "in_the_perfect_crystal": -1}, "binding_energy_eV": {"r²SCAN": 1.0, "HSE06": 1.03, "dielectric-dependent r²SCAN hybrid": 1.02}, "agreement": "All find attraction. They span 0.03 eV, or 3% of their mean size.", "by_charge": {"+3": {"r²SCAN at the core": "leaves holes in a band", "r²SCAN in the perfect crystal": "not calculated"}, "+1": {"r²SCAN at the core": "4 Si at 2.56–2.77 Å, 0.0 μB", "r²SCAN in the perfect crystal": "leaves holes in a band"}, "0": {"r²SCAN at the core": "5 Si at 2.61–3.07 Å, 1.0 μB", "r²SCAN in the perfect crystal": "4 Si at 2.51–2.55 Å, 1.0 μB", "binding_eV": {"r²SCAN": 1.28, "HSE06": 1.42}}, "−1": {"r²SCAN at the core": "4 Si at 2.56–2.65 Å, 0.0 μB", "r²SCAN in the perfect crystal": "4 Si at 2.51–2.52 Å, 0.0 μB", "binding_eV": {"r²SCAN": 1.0, "HSE06": 1.03}}}, "charge_levels": {"about": "Transitions between the charges that count, in eV above the perfect crystal's valence edge, so with no shallow, hydrogen-like ones. HSE06 has only the charges that r²SCAN makes stable in or near its gap, at the core or in the crystal. The core's are given only within the window in which the clean core stays neutral, as judged by the clean array's bands and by opening a bond to trap two carriers.", "r²SCAN": {"crystal's_gap": 0.77, "in_the_perfect_crystal": {"0/−1": 0.07}, "window": [0.16, 0.42], "at_the_core": {"+1/0": 0.3, "0/−1": 0.35}, "binding_eV_with_the_Fermi_level_at_the_window's_ends": [1.33, 1.0]}, "HSE06": {"crystal's_gap": 1.15, "in_the_perfect_crystal": {"0/−1": 0.13}, "window": [0.19, 0.8], "at_the_core": {"+1/−1": 0.55}, "binding_eV_with_the_Fermi_level_at_the_window's_ends": [1.74, 1.03]}}, "by_place": {"about": "r²SCAN's binding at each unlike place that it relaxed, with the charge −1 there and in the perfect crystal.", "columns": ["x from the core's middle (Å)", "y", "the clean site's volume (% over the crystal's)", "nearest atoms", "binding (eV)"], "rows": [[-2.8, 2.3, 10.2, "4 Si at 2.56–2.65 Å", 1.0], [-2.9, -0.1, 4.7, "5 Si at 2.58–3.20 Å", 0.97], [-2.0, -1.2, 5.0, "4 Si at 2.57–2.62 Å", 0.81], [0.1, -0.4, -2.9, "5 Si at 2.53–3.09 Å", 0.26], [8.2, 10.1, 0.0, "4 Si at 2.51–2.53 Å", -0.01, "between the dislocations"], [2.6, 0.9, -11.9, "5 Si at 2.50–3.08 Å", -0.7]]}, "structures_in_r²SCAN": {"about": "Of the main states. Atoms are given in Å from the guest, with z along the line, and at the core y normal to {111}. The crystal's nearest neighbours are 2.36 Å apart. A Löwdin charge depends on its basis, and suits only a comparison of the two places.", "clean_core": {"period_ang": 3.85, "in_7.70_ang_of_line": {"rings_of_3_4_5_or_7_atoms": {"5": 4, "7": 6}, "atoms_without_their_four_usual_neighbours": {}}, "shortest_and_longest_bonds_ang": {"Si–Si": [2.26, 2.54]}, "least_and_greatest_bond_angle_deg": [86, 133]}, "at_the_core": {"ang_from_the_core's_middle": 3.6, "side": "away from the extra half-plane (stretched)", "clean_site's_Voronoi_volume_percent_over_the_crystal's": 10.2, "clean_site's_neighbours": {"Si": 4}, "electron's_potential_energy_at_the_clean_site_over_the_far_atoms'_eV": -0.41, "nearest_atoms": "4 Si at 2.56–2.65 Å", "ang_off_its_site": 0.1, "host_atoms_that_moved_over_0.3_bonds": 0, "Lowdin_charge_e": -0.05, "moment_added_to_the_cell_muB": 0.0, "charge_correction_eV": 0.06, "atoms": ["In 0.00 0.00 0.00", "Si -1.28 0.89 2.02", "Si -1.28 0.91 -2.03", "Si 2.14 1.52 -0.21", "Si -0.17 -2.62 0.35", "Si 3.28 0.93 1.71", "Si -0.07 0.10 -3.87", "Si -0.07 0.09 3.88", "Si 0.87 -3.51 -1.53", "Si 3.42 -1.38 1.35", "Si 2.90 -2.66 -0.63", "Si -3.50 0.01 -1.94", "Si -1.24 3.31 1.88", "Si -3.50 0.01 1.97", "Si 3.30 0.94 -2.14", "Si -1.24 3.32 -2.02", "Si -2.44 -3.27 0.18"]}, "in_the_perfect_crystal": {"nearest_atoms": "4 Si at 2.51–2.52 Å", "ang_off_its_site": 0.0, "host_atoms_that_moved_over_0.3_bonds": 0, "Lowdin_charge_e": -0.07, "moment_added_to_the_cell_muB": 0.0, "charge_correction_eV": 0.06, "atoms": ["In 0.00 0.00 0.00", "Si 1.19 -0.84 2.05", "Si 1.19 -0.84 -2.05", "Si -2.37 -0.84 0.00", "Si 0.00 2.52 0.00", "Si 0.02 -0.01 3.88", "Si 0.02 -0.01 -3.88", "Si -3.38 -0.01 1.93", "Si -2.26 -3.17 0.00", "Si -3.38 -0.01 -1.93", "Si -1.11 3.19 1.93", "Si 2.23 3.19 0.00", "Si -1.11 3.19 -1.93", "Si 1.13 -3.17 1.96", "Si 1.13 -3.17 -1.96", "Si 3.37 -0.01 1.96", "Si 3.37 -0.01 -1.96"]}}, "run_times": ["r²SCAN relaxation of the host alone in the dipole's cell, with a search for lower electronic states, in our DFT code (624 atoms): 403 s on 32 vCPUs (AMD EPYC).", "a search of a defect's sites and shapes, with the learned potential PET-MAD, 2 runs (576 to 624 atoms): 145 to 397 s each on 16 vCPUs (AMD EPYC, Intel Xeon).", "r²SCAN relaxation of the defect in the dipole's cell, with a search for lower electronic states, in our DFT code, 15 runs (624 atoms): 540 to 2,828 s each on 32 vCPUs (AMD EPYC, Intel Xeon).", "relaxations with a learned potential, and not DFT, 7 runs (576 to 624 atoms): 3 to 20 s each on one shared H100.", "r²SCAN relaxation of the defect in the dipole's cell, with a search for lower electronic states, in our DFT code, 2 runs (624 atoms): 34 to 49 s each on one H100.", "r²SCAN relaxation of the host after the guest has left, in the dipole's cell, with a search for lower electronic states, in our DFT code (624 atoms): 32 s on one H100.", "HSE06 single point of the defect in the dipole's cell, with a search for lower electronic states, in our DFT code (624 atoms): 51 s on one H100.", "HSE06 single point of the host alone in the dipole's cell, with a search for lower electronic states, in our DFT code (624 atoms): 51 s on one H200.", "HSE06 single point of the defect in the dipole's cell, with a search for lower electronic states, in our DFT code, 2 runs (624 atoms): 52 to 59 s each on one H200.", "r²SCAN relaxation of carriers that the clean core traps, in the dipole's cell, with a search for lower electronic states, in our DFT code, 2 runs (624 atoms): 420 to 443 s each on 32 vCPUs (AMD EPYC).", "dielectric-dependent r²SCAN hybrid single point of the defect in the dipole's cell, with a search for lower electronic states, in our DFT code (624 atoms): 81 s on one H200.", "dielectric-dependent r²SCAN hybrid single point of the host alone in the dipole's cell, with a search for lower electronic states, in our DFT code (624 atoms): 70 s on one H100.", "r²SCAN relaxation of the host alone in the perfect supercell, with a search for lower electronic states, in our DFT code (576 atoms): 321 s on 32 vCPUs (AMD EPYC).", "r²SCAN relaxation of the defect in the perfect supercell, with a search for lower electronic states, in our DFT code, 3 runs (576 atoms): 489 to 1,860 s each on 32 vCPUs (AMD EPYC).", "HSE06 single point of the defect in the perfect supercell, with a search for lower electronic states, in our DFT code (576 atoms): 55 s on one H200.", "HSE06 single point of the host alone in the perfect supercell, with a search for lower electronic states, in our DFT code (576 atoms): 47 s on one H100.", "HSE06 single point of the defect in the perfect supercell, with a search for lower electronic states, in our DFT code (576 atoms): 46 s on one H100.", "dielectric-dependent r²SCAN hybrid single point of the defect in the perfect supercell, with a search for lower electronic states, in our DFT code (576 atoms): 61 s on one H200.", "dielectric-dependent r²SCAN hybrid single point of the host alone in the perfect supercell, with a search for lower electronic states, in our DFT code (576 atoms): 56 s on one H200."]}